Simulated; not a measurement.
{"formula": "Hf3N4", "space_group": "I-43d", "property": "vacancy", "of": {"defect": "N vacancy", "charge": 0}, "method": {"name": "r²SCAN supercell, relaxed in a fixed cell", "program": "dft", "known_error": "In 25 pure metals the vacancy's energy was 0.3 eV from the measured one on average and up to 1.1 eV off, and five vacancies other than O's in compounds with a gap were 0.2 to 1.1 eV too low; no alloy or metallic compound was checked, and of magnetic compounds only two oxides, whose O vacancies were 0.3 and 0.9 eV too high."}, "notes": ["It is in a supercell of 112 atoms that repeats every 11.6 Å.", "This functional tends to spread electrons that may really be localised, with a distortion and a deep level, and no starting structure was made to localise one.", "Only the neutral defect was calculated, though in a crystal with a gap a charged one may cost less.", "The values leave out spin–orbit coupling.", "The remaining notes are on the crystal's structure and ground state.", "The measured crystal that matches it was made under high pressure, and may be only metastable at normal pressure.", "A real form can lie above another if it is made at high pressure or temperature. DFT can also misrank two forms, as r²SCAN puts rutile above anatase, and hcp Co above bcc.", "The gap in r²SCAN is typically 20 to 30% too narrow, by our tests.", "With spin–orbit coupling a gap in r²SCAN is usually too narrow, so it needn't be nearer the real one than the gap without."], "caution": "Some of these results are doubtful; see the notes after them.", "values": {"formation_energy_with_its_atom_put_in_its_element_eV": 3.21, "the_same_with_no_atom_moved_eV": 3.79, "element_as": "N₂ molecules", "change_of_net_moment_muB": null}, "structure": {"cell": {"a": 6.708}, "sites": [["Hf", "12a", 0.375, 0, 0.25], ["N", "16c", 0.0649, 0.0649, 0.0649]], "relaxed_in": "r²SCAN", "starting_structure": "a measured one from the Crystallography Open Database"}, "ground_state": {"method": "r²SCAN", "program": "dft", "energy_above_hull_meV_per_atom": 87, "magnetic_order": "none"}, "notes_on_the_results": {"notes": ["Relaxing moves the nearest atoms: 6 Hf by 0.06 Å outwards on average; 3 N by 0.11 Å inwards on average.", "It has no moment in this cell, where both spins share an odd number of electrons equally, though a lone vacancy would have at least one unpaired. The crystal's gap in r²SCAN is 1.36 eV, and the vacancy leaves 2.0 electrons in it, about 0.3 eV above the valence band, and 1.0 electrons in the conduction band or near it. Electrons or holes crowd the band of so small a cell, and an estimate of that, 0.28 eV, has been taken off the energy. Even so, the vacancy's energy can lie 0.5 eV from a lone one's.", "A learned potential (PET-OMat) gave DFT its first guess, and found no other low minimum by pushing the atoms around this vacancy.", "The crystal lies above a mixture that has elemental N, so N's chemical potential in it may be above the element's, which would raise the energy by as much.", "The remaining notes are on the crystal's structure and ground state.", "The crystal lies 87 meV per atom above another structure of this formula, one from OQMD in space group C2/m."]}, "run_times": {"this_property": ["The learned potential PET-OMat, relaxations of a supercell with a vacancy (111 atoms, 1 defect position): 39 s on 16 vCPUs (Intel Xeon).", "r²SCAN relaxation in a fixed cell, 2 runs (2×2×2 k-mesh): 54 s (112 atoms, 4 steps) and 76 s (111 atoms, 5 steps) on 16 vCPUs (AMD EPYC).", "r²SCAN single point, 4 runs (111 atoms): from 43 s (2×2×2 k-mesh) to 1.8 min (3×3×3 k-mesh) on 16 vCPUs (AMD EPYC), summing to 5.2 min.", "r²SCAN single point (14 atoms, 6×6×6 k-mesh): 11 s on 4 vCPUs (AMD EPYC).", "Together these used 2.1 vCPU-hours.", "Its runs, timed or not, include those on the perfect crystal, but not any shared ones behind its element's energy."]}}